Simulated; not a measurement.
{"formula": "LiCa3RuO6", "space_group": "R-3c", "property": "effective masses", "method": {"name": "r²SCAN without spin–orbit coupling or phonons, as the bare bands' conductivity masses, averaged over each edge's carriers at 300 K", "program": "The DFT code and BoltzTraP2 26.3.1", "known_error": "We have no test on magnets or on bands as narrow as its electrons' and holes', whose masses depend strongly on the functional, and whose real carriers often hop as small polarons."}, "notes": ["A carrier's mass is the harmonic mean over directions.", "The distance to the next band is the least at one k-point, among the states within 0.1 eV of the edge.", "The moments are held in their order, which a real crystal may have lost at 300 K. Another order, even of nearly the same energy, can halve or double a heavy mass.", "Coordinates of k are in the reciprocal axes of the conventional cell.", "The remaining notes are on the crystal's structure and ground state.", "r²SCAN can choose the wrong magnetic order, or give one to a crystal that really has none."], "caution": "Some of these results are doubtful; see the notes after them.", "values": {"electron_mass_mₑ": 4.8, "electron_masses_by_direction_mₑ": {"in the ab plane": 4.7, "along c": 5.0}, "electron_density_of_states_mass_mₑ": 8.0, "effective_density_of_conduction_states_at_300_K_per_cm3": 5.7e+20, "conduction_bottom_at": "zone-boundary point k = (0.5, 0, 0.5)", "distance_to_the_next_conduction_band_of_its_spin_eV": 0.0, "hole_mass_mₑ": 5.6, "hole_masses_by_direction_mₑ": {"in the ab plane": 4.8, "along c": 8.7}, "hole_density_of_states_mass_mₑ": 13, "effective_density_of_valence_states_at_300_K_per_cm3": 1.1e+21, "valence_top_at": "zone-boundary point k = (0.5, 0, 0.5)", "distance_to_the_next_valence_band_of_its_spin_eV": 0.0}, "structure": {"cell": {"a": 9.213, "c": 10.705}, "sites": [["Li", "6a", 0, 0, 0.25], ["Ca", "18e", 0.3567, 0, 0.25], ["Ru", "6b", 0, 0, 0], ["O", "36f", 0.0281, 0.1842, 0.3939]], "relaxed_in": "r²SCAN", "starting_structure": "a calculated one from the Materials Project"}, "ground_state": {"method": "r²SCAN", "program": "dft", "energy_above_hull_meV_per_atom": 0, "magnetic_order": "antiferromagnetic"}, "notes_on_the_results": {"notes": ["The gap of these bands, 1.55 eV, is well under HSE06's, 2.85, so their edges may be other states than the real ones, or have other shapes.", "The remaining notes are on the crystal's structure and ground state.", "Without a U, the gap in r²SCAN of a compound with moments on an open d shell can be several times too narrow.", "The ground state leaves out spin–orbit coupling, which is strong on Ru, and can change or remove the moments, and with them the order and any gap."]}, "run_times": {"this_property": ["r²SCAN single point with band energies, 5 runs (22 atoms, 175 k-points, spin-polarised): from 22 s (bands at 46 k-points) to 1.9 min (bands at 320 k-points) on 16 vCPUs (AMD EPYC), summing to 4.9 min.", "BoltzTraP2, band interpolation and Boltzmann transport (22 atoms, 12 bands, 567 irreducible k-points): 11 s on 4 vCPUs (AMD EPYC).", "Together these used 80 vCPU-minutes."]}}